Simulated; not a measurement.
{"formula": "Hf2ZnB2", "space_group": "Cmmm", "property": "orbital make-up of the electronic states", "method": {"name": "r²SCAN, with Löwdin's projections of the states", "program": "our DFT code", "known_error": "In our tests on 61 crystals, our DFT code and VASP agreed within 0.05 eV on a centre and 1 point on a share nine times in ten, but another choice of orbitals often changes a share by 10 to 60% of itself, and typically moves a centre by 0.1 eV, or by 0.3 for an early metal's d and 0.7 for a metal's p."}, "notes": ["Our DFT code projects the states on free atoms' orbitals, made orthogonal by Löwdin's method, and our own script averages over energy, so counts and shares are approximate.", "A shell's centre is the mean energy of the middle 80% of its filled states, over all its element's atoms, and its marks are the means around their 10% and 90% points. Its count includes its share of the bonds, so a formally empty shell has one too.", "In our tests against measurement (in arXiv:1505.05245 and arXiv:2007.11150), r²SCAN put the d states of Zn and Cd 1.6 to 3.2 eV too high.", "Energies are from the Fermi level, and states are counted down to −17 eV. A shell may have gaps between its marks, so its centre is a mean and needn't be a level. Weight in a distant band can pull a mark far out, and the centre too.", "Densities of states are of both spins, and are converged to about 5%, except beside narrow peaks and in dips. Those at the Fermi level are averaged over about 0.1 eV, so beside a steep edge they take in its tail.", "The rest of the states lies in shells that aren't named, such as most elements' outer s, or in no orbital, as between the atoms. Most metals' empty p shells aren't projected on, so their neighbours' counts and shares take in part of that weight.", "These states are calculated without spin–orbit coupling, which would split Hf 5d."], "values": {"filled_shells": {"Hf 5d": {"electrons_per_atom": 3.2, "centre_eV": -2.67, "lower_mark_eV": -7.3, "upper_mark_eV": -0.6}, "Zn 3d": {"electrons_per_atom": 9.9, "centre_eV": -7.39, "lower_mark_eV": -7.6, "upper_mark_eV": -7.1}, "B 2p": {"electrons_per_atom": 2.6, "centre_eV": -3.99, "lower_mark_eV": -8.3, "upper_mark_eV": -1.3}}, "states_at_the_fermi_level_per_eV_per_atom": 0.19, "mean_states_per_eV_per_atom_in_ranges_from_the_fermi_level": {"−1.5 to 0 eV": 0.46, "−0.3 to 0 eV": 0.28, "0 to 0.3 eV": 0.16, "0 to 1.5 eV": 0.2}, "shares_at_the_fermi_level_percent": {"Hf 5d": 74, "B 2p": 17, "Zn 3d": 1, "the rest": 8}, "states_at_the_fermi_level_per_eV_per_atom_of_its_element": {"Hf 5d": 0.34, "Zn 3d": 0.01, "B 2p": 0.078}}, "structure": {"cell": {"a": 3.144, "b": 12.065, "c": 3.426}, "sites": [["Hf", "4i", 0, 0.1387, 0], ["Zn", "2c", 0.5, 0, 0.5], ["B", "4j", 0, 0.2845, 0.5]], "relaxed_in": "r²SCAN", "starting_structure": "a calculated one from the Open Quantum Materials Database"}, "ground_state": {"method": "r²SCAN", "program": "our DFT code", "energy_above_hull_meV_per_atom": 0, "magnetic_order": "none"}, "notes_on_the_results": {"notes": ["Within 1.5 eV of the Fermi level the density of states, per eV and atom and averaged over about 0.1 eV, is highest (0.76) at −1.35 eV. It stays above half of that from −2.08 to −0.63 eV, which reaches beyond those 1.5 eV. Within 1.5 eV of the Fermi level it is lowest (0.14) at +0.40 eV."]}, "run_times": {"this_property": ["Our DFT code, r²SCAN single point with density of states (5 atoms, 1,440 k-points, 9,196-point k-mesh for the density of states): 56 s on 4 vCPUs (Intel Xeon 6975P-C)."]}}